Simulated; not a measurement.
{"material": "amorphous Sc₀.₉Ta₀.₁O₁.₃₇N₀.₁₅ on monolayer WSe₂", "family": "amorphous insulators on monolayer channels", "design": {"channel": "WSe2", "host": "Sc", "guest": "Ta", "share": 0.1, "nitrogen": 0.1}, "what": "one periodic stack of amorphous Sc₀.₉Ta₀.₁O₁.₃₇N₀.₁₅ and monolayer WSe₂, with two interfaces", "formula": "Sc45Ta5W12H8N8O72Se24", "method": "A stack is periodic, with one perfect trigonal prismatic sheet of 12 formula units between the two faces of a film of the insulator. The film was melted and quenched alone by the learned potential PET-MAD, with every mass set to 25 u, and four hydrogens on each face, which extra anions balance (two H₂O in an oxide). Restraints kept it within 21 Å, the anions apart, and each hydrogen on an anion near its face. That potential, with D3's dispersion, laid the sheet on the film and set the stack's height. Then r²SCAN+rVV10 relaxed its atoms for up to about eight steps at Γ, and r²SCAN at one other k-point lined up the sheet and the film's middle by the potentials at their atoms. The insulator's edges are medians over 6 cells of the glass alone, which PET-MAD quenched and r²SCAN relaxed. They are from PBE0 with 1/ε∞ of exact exchange, in one snapshot of PET-MAD's zero-point and 300 K vibrations. The sheet is cut from the 2H crystal, as r²SCAN+rVV10 relaxes that. Its edges are the free sheet's in HSE06, each moved as spin–orbit coupling moves r²SCAN's. The code is our DFT code, but for the crystal, the spin–orbit shifts and the glass's ε∞, which are VASP's.", "check_against_measurements": {"summary": "This method failed its check, against 20 barriers for holes by photoemission on MoS₂ and WS₂ of one or more layers. A change of insulator was 1.31 eV off (root mean square), where 0.5 was allowed and predicting no change gives 1.28. The values were 1.0 eV off, and the worst, one each of TiO₂ and ZnO, 2.5 eV. Three changes of channel on silica were 0.95 eV off, against 0.57. Six conduction edges by internal photoemission were from 0.4 eV too low to 1.4 eV too high. These figures are from before hydrogen was tethered to the anions in the melt. The channel's gap, which the barrier for electrons subtracts, is unchecked, as are the density, the permittivity and the bonds.", "properties": {}}, "caveats": ["The barriers rest on the dipoles of the film's faces, which the potential and the assumed amount of hydrogen set, and the standard errors leave that out. The potential feels no long-range field, and nothing keeps a film unpolarised. So a stack's barriers are for the film's middle, between faces whose own can differ by 2 eV. An insulator that is grown on a sheet may meet it quite differently, and its screening of the sheet's gap isn't included.", "A stack has a gap if r²SCAN gives it over 0.3 eV at its one k-point. The others are averaged in, and the mean is unsound if they are the majority.", "By our own rule, a cell is partly crystallised if its cations' strongest Bragg peak is over half a perfect crystal's. Glassy ones have 0.15 to 0.4 of it, and some lie between.", "The hybrid's gaps of these glasses can miss those of real films by about 2 eV either way. Silica's is 9.9 eV against a measured 8.9 (Afanas'ev and Stesmans, 2000).", "The quick quench leaves defects in some films, such as molecules of water, or silicon with under four anions."], "this_stack": {"electron_barrier_ev": 1.904, "hole_barrier_ev": 1.176, "r2scan_gap_at_one_k_point_ev": 1.857}, "mean_of_all_stacks": {"electron_barrier_ev": 1.68, "hole_barrier_ev": 1.401, "percent_with_a_gap": 100.0}, "partly_crystallised": false, "strongest_bragg_peak_of_the_cations": 0.279, "closest_pair_across_without_hydrogen": {"atoms": "Se–Sc", "angstrom": 2.97}, "hydrogens_on_no_anion": 0, "oxygens_with_two_or_more_hydrogens": 0, "quench_ps": 14.1, "structure_from_learned_potential": {"lattice_angstrom": [[11.424, 0.0, 0.0], [-5.712, 9.894, 0.0], [0.0, 0.0, 23.995]], "sites_fractional": [["W", 0.1977, 0.6931, 0.0597], ["Se", 0.8644, 0.3589, 0.9907], ["Se", 0.8634, 0.3595, 0.1277], ["W", 0.3629, 0.0261, 0.0594], ["Se", 0.0324, 0.6958, 0.9903], ["Se", 0.03, 0.6936, 0.1283], ["W", 0.1968, 0.1929, 0.0589], ["Se", 0.8645, 0.8611, 0.9883], ["Se", 0.8624, 0.8596, 0.1265], ["W", 0.3637, 0.5257, 0.0592], ["Se", 0.0309, 0.1935, 0.9892], ["Se", 0.0294, 0.192, 0.1282], ["W", 0.53, 0.8592, 0.0589], ["Se", 0.1985, 0.5264, 0.9904], ["Se", 0.1974, 0.526, 0.1289], ["W", 0.528, 0.3579, 0.0581], ["Se", 0.1978, 0.027, 0.9894], ["Se", 0.1962, 0.0264, 0.1286], ["W", 0.6966, 0.6946, 0.0571], ["Se", 0.3624, 0.3593, 0.9891], ["Se", 0.3638, 0.3593, 0.1283], ["W", 0.8633, 0.0267, 0.0582], ["Se", 0.5281, 0.6922, 0.9889], ["Se", 0.5314, 0.6928, 0.1279], ["W", 0.6953, 0.1913, 0.0588], ["Se", 0.363, 0.8593, 0.99], ["Se", 0.3641, 0.8599, 0.1286], ["W", 0.8661, 0.5278, 0.0582], ["Se", 0.5285, 0.1912, 0.9895], ["Se", 0.5304, 0.1939, 0.1285], ["W", 0.0309, 0.8612, 0.0587], ["Se", 0.6971, 0.5256, 0.9887], ["Se", 0.6982, 0.5277, 0.1241], ["W", 0.0321, 0.3598, 0.0592], ["Se", 0.6957, 0.0252, 0.9894], ["Se", 0.6971, 0.0261, 0.1281], ["O", 0.8933, 0.5791, 0.74], ["O", 0.1464, 0.8113, 0.5621], ["O", 0.9025, 0.137, 0.4769], ["Sc", 0.908, 0.5025, 0.3518], ["O", 0.912, 0.097, 0.8338], ["Sc", 0.3611, 0.0133, 0.393], ["O", 0.7079, 0.0647, 0.6606], ["N", 0.8454, 0.8202, 0.269], ["Sc", 0.4812, 0.7829, 0.5721], ["Sc", 0.2513, 0.1723, 0.5962], ["Sc", 0.7741, 0.2513, 0.6291], ["O", 0.3388, 0.747, 0.5], ["N", 0.8877, 0.7144, 0.6229], ["O", 0.3284, 0.4051, 0.4579], ["Sc", 0.7342, 0.1874, 0.3232], ["Sc", 0.9064, 0.0866, 0.6553], ["O", 0.5359, 0.0642, 0.7805], ["Ta", 0.7371, 0.7927, 0.4489], ["Sc", 0.3176, 0.9504, 0.7806], ["N", 0.6763, 0.92, 0.4122], ["O", 0.4244, 0.5912, 0.5476], ["O", 0.6396, 0.5476, 0.5699], ["O", 0.6742, 0.0111, 0.2917], ["Sc", 0.5637, 0.8579, 0.3388], ["Sc", 0.4341, 0.5196, 0.3839], ["Sc", 0.7006, 0.5257, 0.7737], ["Sc", 0.9105, 0.3738, 0.4832], ["O", 0.7475, 0.2404, 0.5358], ["Sc", 0.854, 0.3837, 0.8699], ["O", 0.5981, 0.7327, 0.6286], ["O", 0.146, 0.9464, 0.7563], ["O", 0.9162, 0.2255, 0.3516], ["O", 0.0958, 0.1523, 0.4056], ["Sc", 0.0462, 0.629, 0.6022], ["Sc", 0.8266, 0.9276, 0.7943], ["Ta", 0.9127, 0.4236, 0.7289], ["O", 0.6741, 0.8273, 0.8567], ["O", 0.3522, 0.1953, 0.2857], ["Sc", 0.992, 0.8245, 0.3263], ["N", 0.1385, 0.9832, 0.6437], ["Sc", 0.7457, 0.7525, 0.5726], ["O", 0.1582, 0.38, 0.5422], ["Sc", 0.7805, 0.0544, 0.5411], ["Sc", 0.7427, 0.5117, 0.6277], ["O", 0.1187, 0.2069, 0.6443], ["O", 0.5534, 0.1721, 0.3492], ["Sc", 0.2744, 0.6596, 0.689], ["N", 0.6061, 0.6088, 0.4408], ["O", 0.0137, 0.5519, 0.5213], ["O", 0.8618, 0.9566, 0.5936], ["O", 0.563, 0.3205, 0.4957], ["O", 0.8959, 0.4581, 0.6401], ["O", 0.8513, 0.6374, 0.3408], ["O", 0.1306, 0.7705, 0.2949], ["O", 0.6047, 0.4878, 0.2449], ["O", 0.7987, 0.3742, 0.4162], ["Sc", 0.5646, 0.2196, 0.8243], ["Sc", 0.281, 0.9211, 0.6298], ["O", 0.7626, 0.3613, 0.2925], ["O", 0.3373, 0.6176, 0.8503], ["O", 0.9091, 0.338, 0.7978], ["O", 0.2106, 0.9222, 0.4526], ["Sc", 0.6829, 0.6216, 0.3081], ["Ta", 0.258, 0.1908, 0.3494], ["O", 0.1638, 0.9936, 0.3549], ["O", 0.2678, 0.3611, 0.3365], ["Sc", 0.517, 0.2361, 0.6923], ["O", 0.4118, 0.8269, 0.6424], ["O", 0.0753, 0.3918, 0.4461], ["O", 0.2061, 0.2743, 0.7702], ["Ta", 0.5475, 0.1658, 0.5347], ["O", 0.0717, 0.6589, 0.4076], ["Sc", 0.5598, 0.3128, 0.2881], ["Sc", 0.8818, 0.0696, 0.397], ["O", 0.1739, 0.5631, 0.6209], ["Sc", 0.004, 0.7929, 0.7031], ["O", 0.8204, 0.7587, 0.7513], ["O", 0.1468, 0.7471, 0.6759], ["O", 0.725, 0.3086, 0.7147], ["O", 0.612, 0.2772, 0.6128], ["Sc", 0.2685, 0.5363, 0.4882], ["O", 0.8952, 0.8875, 0.3902], ["Sc", 0.5946, 0.3076, 0.4121], ["O", 0.5237, 0.3338, 0.7681], ["Sc", 0.1137, 0.3847, 0.3655], ["O", 0.959, 0.0527, 0.7316], ["O", 0.6495, 0.8659, 0.7479], ["O", 0.725, 0.431, 0.8394], ["O", 0.0766, 0.5071, 0.3227], ["O", 0.5683, 0.4296, 0.3517], ["O", 0.3743, 0.2095, 0.4053], ["O", 0.5655, 0.9926, 0.5428], ["O", 0.3647, 0.1026, 0.8413], ["N", 0.404, 0.8651, 0.3797], ["O", 0.4073, 0.0338, 0.6939], ["O", 0.6939, 0.1914, 0.8785], ["Sc", 0.5088, 0.9042, 0.4573], ["O", 0.5462, 0.5918, 0.7766], ["Sc", 0.0226, 0.8955, 0.5748], ["Sc", 0.5438, 0.9567, 0.71], ["O", 0.9687, 0.3013, 0.6958], ["O", 0.2226, 0.8056, 0.8375], ["Sc", 0.0636, 0.964, 0.4487], ["O", 0.2944, 0.578, 0.3955], ["N", 0.888, 0.8204, 0.4984], ["O", 0.3566, 0.5242, 0.6859], ["O", 0.3804, 0.784, 0.7587], ["Ta", 0.193, 0.6353, 0.8243], ["O", 0.9138, 0.2147, 0.5926], ["N", 0.0516, 0.5379, 0.8775], ["Sc", 0.463, 0.5132, 0.6189], ["O", 0.5089, 0.09, 0.4573], ["O", 0.3798, 0.0852, 0.5725], ["Sc", 0.2176, 0.69, 0.3569], ["Sc", 0.6548, 0.7119, 0.7058], ["Sc", 0.4989, 0.4622, 0.5053], ["O", 0.3852, 0.3504, 0.5718], ["O", 0.6141, 0.513, 0.6848], ["Sc", 0.1647, 0.1081, 0.7134], ["Sc", 0.5057, 0.7322, 0.808], ["O", 0.356, 0.2577, 0.6813], ["O", 0.1279, 0.0851, 0.5231], ["Sc", 0.3883, 0.4038, 0.7411], ["Sc", 0.1011, 0.3645, 0.6191], ["Sc", 0.1204, 0.2442, 0.485], ["O", 0.1229, 0.5495, 0.7526], ["Sc", 0.153, 0.7394, 0.484], ["O", 0.6552, 0.8355, 0.5172], ["O", 0.5464, 0.6729, 0.3276], ["Sc", 0.0127, 0.2288, 0.7779], ["H", 0.8618, 0.8101, 0.2278], ["H", 0.1165, 0.7269, 0.2592], ["H", 0.6427, 0.5092, 0.2077], ["H", 0.8224, 0.896, 0.2694], ["H", 0.2955, 0.1219, 0.8521], ["H", 0.688, 0.8399, 0.8962], ["H", 0.7091, 0.1181, 0.8685], ["H", 0.0651, 0.5972, 0.9116]]}, "structure_after_r2scan": {"lattice_angstrom": [[11.424, 0.0, 0.0], [-5.712, 9.894, 0.0], [0.0, 0.0, 23.995]], "sites_fractional": [["W", 0.2297, 0.7392, 0.0601], ["Se", 0.8931, 0.4023, 0.9913], ["Se", 0.8956, 0.4065, 0.129], ["W", 0.3951, 0.0723, 0.0605], ["Se", 0.0646, 0.7416, 0.9901], ["Se", 0.0621, 0.7395, 0.1292], ["W", 0.2292, 0.2397, 0.06], ["Se", 0.8963, 0.9081, 0.9896], ["Se", 0.8962, 0.9075, 0.1286], ["W", 0.3954, 0.5723, 0.0605], ["Se", 0.0629, 0.2399, 0.9899], ["Se", 0.063, 0.2401, 0.1298], ["W", 0.5621, 0.9057, 0.0609], ["Se", 0.23, 0.5727, 0.9903], ["Se", 0.2288, 0.5724, 0.1301], ["W", 0.5619, 0.4061, 0.06], ["Se", 0.23, 0.0735, 0.9902], ["Se", 0.228, 0.0726, 0.1298], ["W", 0.7293, 0.7413, 0.0591], ["Se", 0.3958, 0.4065, 0.9903], ["Se", 0.3957, 0.4056, 0.13], ["W", 0.8961, 0.0741, 0.0599], ["Se", 0.5603, 0.7393, 0.9907], ["Se", 0.5631, 0.7389, 0.1301], ["W", 0.7267, 0.237, 0.0606], ["Se", 0.3964, 0.9063, 0.9906], ["Se", 0.3952, 0.9057, 0.1303], ["W", 0.8971, 0.5738, 0.0587], ["Se", 0.5609, 0.2387, 0.9908], ["Se", 0.5616, 0.2395, 0.1303], ["W", 0.0628, 0.9069, 0.0595], ["Se", 0.7284, 0.5732, 0.9896], ["Se", 0.7324, 0.5758, 0.1269], ["W", 0.0635, 0.4062, 0.0598], ["Se", 0.7278, 0.0709, 0.991], ["Se", 0.7293, 0.0726, 0.1305], ["O", 0.8846, 0.5713, 0.7365], ["O", 0.1411, 0.7993, 0.5624], ["O", 0.8965, 0.1277, 0.4764], ["Sc", 0.8989, 0.4849, 0.3525], ["O", 0.8909, 0.0832, 0.8319], ["Sc", 0.3536, 0.0002, 0.3928], ["O", 0.6992, 0.0539, 0.6643], ["N", 0.8388, 0.8006, 0.2666], ["Sc", 0.4708, 0.7693, 0.5721], ["Sc", 0.2403, 0.1571, 0.5957], ["Sc", 0.7632, 0.2372, 0.6297], ["O", 0.3304, 0.7339, 0.4988], ["N", 0.882, 0.6987, 0.6195], ["O", 0.3176, 0.3912, 0.4573], ["Sc", 0.7234, 0.1681, 0.3214], ["Sc", 0.8931, 0.0695, 0.6547], ["O", 0.5283, 0.0555, 0.782], ["Ta", 0.7279, 0.7784, 0.4473], ["Sc", 0.3088, 0.9457, 0.7824], ["N", 0.6693, 0.9074, 0.4104], ["O", 0.4116, 0.5771, 0.5471], ["O", 0.6254, 0.5316, 0.5712], ["O", 0.6581, 0.9923, 0.2884], ["Sc", 0.5544, 0.8411, 0.3372], ["Sc", 0.4262, 0.505, 0.3826], ["Sc", 0.6929, 0.5199, 0.7719], ["Sc", 0.9077, 0.3589, 0.484], ["O", 0.7379, 0.2282, 0.5358], ["Sc", 0.8505, 0.3839, 0.8689], ["O", 0.589, 0.7206, 0.6264], ["O", 0.136, 0.9362, 0.7559], ["O", 0.9059, 0.209, 0.3498], ["O", 0.0872, 0.138, 0.4045], ["Sc", 0.0401, 0.6161, 0.6021], ["Sc", 0.8143, 0.913, 0.7914], ["Ta", 0.9056, 0.4156, 0.7281], ["O", 0.6722, 0.8102, 0.8571], ["O", 0.3457, 0.1785, 0.2856], ["Sc", 0.9835, 0.8093, 0.3263], ["N", 0.1264, 0.9691, 0.6437], ["Sc", 0.7363, 0.7379, 0.5712], ["O", 0.1355, 0.367, 0.5389], ["Sc", 0.7724, 0.0399, 0.5393], ["Sc", 0.7343, 0.4984, 0.6284], ["O", 0.1074, 0.1946, 0.6431], ["O", 0.5467, 0.1586, 0.3499], ["Sc", 0.2668, 0.6497, 0.6908], ["N", 0.5954, 0.5949, 0.4408], ["O", 0.0125, 0.5389, 0.5216], ["O", 0.8511, 0.9414, 0.5925], ["O", 0.5502, 0.3055, 0.4959], ["O", 0.8884, 0.4439, 0.6395], ["O", 0.8438, 0.6206, 0.3398], ["O", 0.1209, 0.7552, 0.2943], ["O", 0.6094, 0.4699, 0.2418], ["O", 0.7911, 0.3594, 0.4178], ["Sc", 0.5609, 0.2139, 0.8243], ["Sc", 0.2728, 0.9089, 0.6309], ["O", 0.7544, 0.3443, 0.2923], ["O", 0.3276, 0.609, 0.8527], ["O", 0.9026, 0.332, 0.7979], ["O", 0.2016, 0.9093, 0.4523], ["Sc", 0.6755, 0.6034, 0.3065], ["Ta", 0.2494, 0.1751, 0.3484], ["O", 0.1554, 0.978, 0.3546], ["O", 0.2604, 0.3457, 0.3352], ["Sc", 0.5074, 0.2272, 0.6924], ["O", 0.4037, 0.8168, 0.6438], ["O", 0.0675, 0.3788, 0.442], ["O", 0.1945, 0.2644, 0.7699], ["Ta", 0.5385, 0.1519, 0.5349], ["O", 0.0642, 0.6428, 0.4079], ["Sc", 0.5518, 0.295, 0.2889], ["Sc", 0.8749, 0.0566, 0.3968], ["O", 0.1679, 0.5472, 0.6237], ["Sc", 0.9942, 0.7824, 0.7012], ["O", 0.8029, 0.7452, 0.7465], ["O", 0.1382, 0.7349, 0.6757], ["O", 0.7164, 0.3014, 0.7158], ["O", 0.6033, 0.2656, 0.6132], ["Sc", 0.2569, 0.524, 0.486], ["O", 0.8859, 0.8717, 0.3887], ["Sc", 0.5882, 0.2942, 0.4129], ["O", 0.5147, 0.3235, 0.7682], ["Sc", 0.1048, 0.3691, 0.3622], ["O", 0.9496, 0.0419, 0.7311], ["O", 0.6328, 0.8502, 0.7489], ["O", 0.7195, 0.4261, 0.8381], ["O", 0.0676, 0.494, 0.3208], ["O", 0.5606, 0.4155, 0.3509], ["O", 0.3661, 0.1967, 0.4045], ["O", 0.5567, 0.979, 0.5431], ["O", 0.3601, 0.1007, 0.842], ["N", 0.3966, 0.8517, 0.3791], ["O", 0.3966, 0.0243, 0.6958], ["O", 0.6942, 0.1901, 0.8796], ["Sc", 0.5014, 0.8906, 0.4568], ["O", 0.5373, 0.5777, 0.781], ["Sc", 0.0135, 0.88, 0.5733], ["Sc", 0.5333, 0.9466, 0.7122], ["O", 0.9581, 0.2896, 0.6957], ["O", 0.2173, 0.8026, 0.8399], ["Sc", 0.0554, 0.9513, 0.4477], ["O", 0.2869, 0.5637, 0.3935], ["N", 0.8791, 0.8095, 0.4967], ["O", 0.3743, 0.5351, 0.6911], ["O", 0.3679, 0.7726, 0.762], ["Ta", 0.1896, 0.6343, 0.8244], ["O", 0.8984, 0.196, 0.5926], ["N", 0.0457, 0.543, 0.8783], ["Sc", 0.4523, 0.4988, 0.6188], ["O", 0.4996, 0.076, 0.4575], ["O", 0.372, 0.0741, 0.5741], ["Sc", 0.2089, 0.6756, 0.3564], ["Sc", 0.6253, 0.6917, 0.7059], ["Sc", 0.4867, 0.4475, 0.5055], ["O", 0.3653, 0.3376, 0.5706], ["O", 0.6054, 0.5003, 0.6854], ["Sc", 0.1541, 0.0984, 0.7133], ["Sc", 0.4978, 0.7192, 0.8117], ["O", 0.3467, 0.2508, 0.6809], ["O", 0.1193, 0.0724, 0.5223], ["Sc", 0.3806, 0.3925, 0.7437], ["Sc", 0.0846, 0.3475, 0.6172], ["Sc", 0.1172, 0.2335, 0.4833], ["O", 0.1139, 0.5416, 0.7538], ["Sc", 0.1464, 0.7277, 0.484], ["O", 0.6452, 0.8214, 0.5154], ["O", 0.5403, 0.6569, 0.326], ["Sc", 0.9995, 0.2174, 0.7776], ["H", 0.8557, 0.7843, 0.2264], ["H", 0.092, 0.6918, 0.2638], ["H", 0.6786, 0.4878, 0.2144], ["H", 0.8137, 0.8745, 0.2638], ["H", 0.2934, 0.1257, 0.8507], ["H", 0.696, 0.8582, 0.8919], ["H", 0.7166, 0.1224, 0.8677], ["H", 0.0483, 0.6142, 0.9049]]}, "definitions": "The barrier for holes is the channel's valence edge less the insulator's, and that for electrons is the insulator's conduction edge less the channel's. By our own rule, the glass's valence edge passes over one filled level for every 20 anions, which in oxides usually puts it 0.2 to 0.7 eV under the highest, and with nitrogen can put it further. Its conduction edge passes over up to as many empty levels that are spread over fewer than ten atoms.", "run_times": ["r²SCAN and HSE06 on the channel in our DFT code, 2 runs (3 to 12 atoms): 24 to 45 s each on 16 vCPUs (AMD EPYC, Intel Xeon).", "melt, quench and vibrations of the glass with PET-MAD, 6 runs (106 atoms): 2,129 to 2,845 s each on 4 vCPUs (AMD EPYC).", "r²SCAN relaxation of the glass in our DFT code, 6 runs (106 atoms): 129 to 452 s each on 16 vCPUs (AMD EPYC).", "levels of the glass in our DFT code, once with HSE06 and twice with dielectric-dependent PBE0, 6 runs (106 atoms): 219 to 296 s each on 16 vCPUs (AMD EPYC).", "melt and quench of the film with PET-MAD, 16 runs (138 atoms): 1,621 to 3,573 s each on 4 vCPUs (AMD EPYC).", "relaxation of the sheet on the film with PET-MAD and D3, 16 runs (174 atoms): 411 to 830 s each on 4 vCPUs (AMD EPYC).", "r²SCAN+rVV10 relaxation of the stack in our DFT code, 16 runs (174 atoms): 95 to 420 s each on 16 vCPUs (AMD EPYC, Intel Xeon)."]}